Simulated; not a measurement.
{"material": "amorphous SiO₂/largely crystalline HfO₂ with an oxide layer of 75% Sr and 25% Li", "family": "dipole layers between amorphous silica and largely crystalline hafnia", "design": {"dopant": "Sr", "codopant": "Li", "share": 25}, "added_cations_1e14_per_cm2": {"Li": 1.81, "Sr": 5.44}, "method": "Learned potentials made this structure. NEP89 quenched the two films, and PET-MAD relaxed them, and then, with every mass set to 25 u, melted the middle of the stack at 5000 K, held it at 3200 K for 4.5 ps, cooled it to 1400 K in 9 ps and then to 100 K, and relaxed it. r²SCAN at 500 eV (PAW, Γ point, dipole correction) then relaxed it for up to 12 steps, towards 0.12 eV/Å. Atoms tagged 0 stayed where the potentials put them, and those tagged 2 moved as one body. The undoped stacks' and crystalline oxides' values were calculated beforehand in the DFT code, with the same PAW files. A threshold shift is the vacuum step of a blank, which is the same stack with a layer of HfO₂, less this stack's.", "check_against_measurements": "This method missed its check: for six elements, differences between mean shifts were 0.32 V off, where 0.25 was allowed and predicting no change gives 0.44. That supports a large change's direction, and not its size. The other quantities are unchecked. No measured shift was compared for Li. Measured with Sr alone, in other stacks: the most negative of five caps of unknown dose (Kirsch et al., Applied Physics Letters, 2008), whose shifts were 0.25 to 0.6 V in size (Sivasubramani et al., VLSI Symposium 2007).", "limits": "There is no silicon channel, gate metal or fixed charge, and the layer was put at the interface by hand. The potentials have no explicit long-range electrostatics. PET-MAD's energies favour large dipoles more than r²SCAN's do, so it probably exaggerates differences between layers. The slab's free faces can set its gap. The melt's height is fixed by an assumed volume for each oxide, which the added thickness mostly repeats.", "note": "This is one small glass. Its step scatters from glass to glass by 0.6 to 1.2 V, depending on the layer, so only the mean of many is a prediction. A state's shares are as the DFT code divides it among the atoms, and another division would give other shares.", "zero_of_the_shifts": "The blank only adds HfO₂ to HfO₂, which should shift nothing, yet its vacuum step lies 0.26 ± 0.05 V from that of the stack with no layer, for an unknown cause. So the zero of these shifts is unsure by about that much, and those from the blank were mostly more negative than the measured ones.", "threshold_shift_of_all_cells_V": {"mean": -1.219, "standard_error": 0.075, "cells": 128, "mean_from_the_stack_with_no_layer": -0.954}, "r2SCAN": {"vacuum_step_hafnia_less_silica_eV": -0.682, "slab_gap_eV": 4.206, "highest_filled_state_shares": {"O": 0.95, "Si": 0.01, "Hf": 0.03, "Sr": 0.01, "Li": 0.0}, "lowest_empty_state_shares": {"O": 0.4, "Si": 0.0, "Hf": 0.6, "Sr": 0.0, "Li": 0.0}, "threshold_shift_V": -0.877, "largest_force_left_eV_per_angstrom": 0.1, "dopants": {"Li": {"effective_coordination_number": 3.16, "oxygen_bond_angstrom": 2.048, "share_of_its_oxygens_on_Si": 1.0, "share_of_its_oxygens_on_Hf": 0.0}, "Sr": {"effective_coordination_number": 5.38, "oxygen_bond_angstrom": 2.531, "share_of_its_oxygens_on_Si": 0.8, "share_of_its_oxygens_on_Hf": 0.44}}, "Si_O_Si_bridges": 39, "oxygens_on_one_Si": 18, "O_O_bonds": 0}, "structure_from_the_learned_potentials": {"cell_angstrom": [10.5, 10.5, 29.0], "elements": "O O Si O O O O Si Si O O Si O O O Si O O Si Si Si O O Si O O O Si O O Si Si O O O O O Si Si O O O Si Si O O Si O O Si O O O O O O O O O Si O Si Si O O O O Si Si O O Si O Hf O Hf O Hf Hf O O Hf Hf O O O O Hf O O O O O O O Hf O Hf O Hf O Hf O O Hf O O Hf O O O Hf O Hf O O O O O Hf O O O Hf O O O O Hf Hf O Hf Hf Hf O O O Hf O O O O O Hf Sr Li Sr O Li Sr O O Sr Sr O O O Sr O", "tags": "011101000101001110010010000011001100010010101110111010100001101011110111112211121121222211222112111112122111222222221111121112121221121222211222111111111111111", "positions_angstrom": [[2.293, 9.936, 7.35], [7.677, 0.718, 10.333], [3.946, 6.412, 11.836], [3.024, 5.225, 11.113], [10.026, 10.475, 7.555], [9.034, 6.85, 12.597], [7.614, 9.796, 6.246], [3.198, 8.731, 6.756], [0.568, 2.601, 8.823], [2.918, 0.148, 11.993], [9.346, 1.275, 5.458], [2.37, 9.212, 12.589], [1.461, 1.271, 8.831], [9.196, 4.045, 5.59], [7.774, 0.81, 14.932], [6.25, 6.079, 9.983], [7.155, 8.748, 12.67], [6.15, 9.936, 8.402], [1.002, 10.329, 8.25], [8.636, 1.263, 16.196], [3.392, 6.002, 7.632], [3.493, 7.612, 7.908], [9.648, 2.587, 16.19], [0.441, 7.893, 5.955], [5.853, 1.203, 6.44], [0.282, 7.858, 7.597], [1.754, 5.787, 7.698], [6.083, 5.442, 6.897], [7.471, 7.032, 10.467], [4.924, 0.22, 10.438], [0.398, 6.431, 8.407], [9.341, 2.633, 6.379], [6.502, 4.662, 10.634], [3.578, 2.616, 10.576], [2.081, 8.043, 5.683], [0.166, 2.857, 7.281], [4.703, 9.292, 6.274], [3.045, 4.071, 9.95], [6.062, 10.117, 6.785], [10.09, 9.16, 5.374], [5.014, 1.688, 12.61], [6.029, 2.026, 8.901], [4.424, 2.376, 16.1], [9.2, 10.286, 6.15], [0.875, 9.477, 9.616], [1.505, 3.742, 9.496], [10.443, 9.61, 10.929], [9.614, 5.577, 7.812], [10.089, 0.644, 11.346], [4.053, 1.258, 11.433], [9.682, 2.557, 9.692], [6.267, 6.156, 8.34], [4.651, 5.807, 13.124], [4.55, 5.86, 6.431], [0.829, 8.943, 12.128], [10.116, 6.56, 5.444], [7.469, 5.895, 6.124], [5.995, 3.833, 6.901], [8.076, 2.392, 7.359], [6.267, 0.592, 9.581], [3.257, 7.94, 12.052], [9.087, 5.544, 6.235], [8.905, 1.683, 10.9], [3.85, 4.76, 8.602], [9.081, 8.829, 10.81], [1.023, 7.626, 18.557], [4.908, 6.875, 10.539], [1.598, 7.947, 15.151], [6.465, 2.39, 7.383], [8.414, 2.783, 11.919], [0.335, 6.426, 9.967], [8.118, 7.878, 11.732], [6.416, 4.581, 19.912], [8.071, 0.594, 19.437], [4.679, 0.535, 21.616], [8.171, 1.797, 23.195], [9.69, 0.044, 16.506], [1.288, 5.948, 19.539], [2.891, 3.369, 18.306], [6.417, 2.948, 23.624], [4.027, 1.057, 15.33], [6.238, 8.588, 17.918], [9.917, 4.383, 22.093], [1.274, 2.139, 17.906], [4.678, 5.785, 21.611], [9.924, 0.507, 23.57], [1.167, 0.541, 21.612], [4.673, 7.045, 23.192], [3.123, 3.384, 16.168], [4.562, 2.02, 17.772], [9.926, 8.198, 23.622], [8.174, 8.513, 21.809], [4.676, 8.512, 21.804], [6.342, 9.903, 19.979], [4.603, 9.817, 18.005], [4.672, 1.797, 23.195], [6.378, 1.912, 19.611], [4.782, 6.003, 19.465], [0.166, 8.288, 15.839], [6.381, 3.284, 18.111], [1.442, 10.005, 17.865], [1.168, 1.798, 23.194], [2.2, 9.301, 14.218], [1.168, 3.265, 21.803], [1.17, 7.048, 23.189], [2.903, 9.87, 19.98], [1.214, 4.663, 17.96], [10.05, 3.368, 18.027], [6.427, 0.507, 23.567], [4.671, 3.259, 21.8], [2.92, 5.755, 23.555], [9.924, 9.635, 22.096], [8.166, 5.791, 21.612], [2.919, 4.378, 22.09], [8.168, 3.264, 21.805], [1.162, 5.788, 21.609], [8.064, 9.536, 18.168], [2.9, 4.612, 19.957], [6.53, 8.481, 16.012], [10.034, 8.864, 17.84], [3.056, 7.086, 19.792], [2.921, 8.195, 23.621], [2.957, 1.898, 19.747], [4.659, 0.686, 19.509], [9.974, 4.83, 19.917], [6.422, 5.756, 23.568], [6.54, 7.1, 19.396], [6.421, 8.197, 23.626], [2.937, 8.493, 18.292], [6.426, 9.631, 22.098], [8.179, 0.54, 21.614], [1.189, 0.742, 19.462], [8.15, 5.83, 19.429], [6.42, 4.382, 22.095], [9.769, 1.932, 19.411], [9.918, 2.949, 23.622], [2.921, 0.506, 23.563], [8.172, 7.045, 23.196], [2.92, 2.947, 23.62], [4.608, 7.236, 17.831], [10.005, 9.891, 19.831], [1.173, 8.515, 21.798], [9.917, 5.757, 23.565], [2.924, 9.631, 22.096], [5.713, 10.273, 14.208], [0.441, 6.908, 12.672], [6.289, 3.655, 12.849], [4.676, 4.569, 18.037], [4.523, 8.641, 9.834], [3.91, 5.824, 15.564], [8.156, 4.335, 17.991], [5.804, 3.221, 15.922], [1.506, 0.909, 15.779], [8.53, 8.724, 14.72], [1.646, 6.697, 14.176], [9.043, 7.116, 18.278], [2.713, 7.879, 16.317], [9.1, 4.96, 10.755], [7.714, 1.634, 17.55]]}, "structure_after_r2SCAN": {"cell_angstrom": [10.5, 10.5, 29.0], "elements": "O O Si O O O O Si Si O O Si O O O Si O O Si Si Si O O Si O O O Si O O Si Si O O O O O Si Si O O O Si Si O O Si O O Si O O O O O O O O O Si O Si Si O O O O Si Si O O Si O Hf O Hf O Hf Hf O O Hf Hf O O O O Hf O O O O O O O Hf O Hf O Hf O Hf O O Hf O O Hf O O O Hf O Hf O O O O O Hf O O O Hf O O O O Hf Hf O Hf Hf Hf O O O Hf O O O O O Hf Sr Li Sr O Li Sr O O Sr Sr O O O Sr O", "tags": "011101000101001110010010000011001100010010101110111010100001101011110111112211121121222211222112111112122111222222221111121112121221121222211222111111111111111", "positions_angstrom": [[2.293, 9.936, 7.35], [7.672, 0.734, 10.353], [3.967, 6.446, 11.747], [3.01, 5.263, 11.074], [10.026, 10.475, 7.555], [9.105, 6.882, 12.438], [7.614, 9.796, 6.246], [3.198, 8.731, 6.756], [0.568, 2.601, 8.823], [2.906, 0.225, 11.925], [9.346, 1.275, 5.458], [2.424, 9.241, 12.454], [1.461, 1.271, 8.831], [9.196, 4.045, 5.59], [7.931, 0.815, 14.521], [6.291, 6.043, 9.957], [7.165, 8.729, 12.429], [6.15, 9.936, 8.402], [1.002, 10.329, 8.25], [8.831, 1.262, 15.76], [3.392, 6.002, 7.632], [3.493, 7.612, 7.908], [9.848, 2.582, 15.749], [0.441, 7.893, 5.955], [5.853, 1.203, 6.44], [0.282, 7.858, 7.597], [1.754, 5.787, 7.698], [6.083, 5.442, 6.897], [7.547, 6.99, 10.322], [4.919, 0.228, 10.413], [0.398, 6.431, 8.407], [9.341, 2.633, 6.379], [6.561, 4.636, 10.618], [3.552, 2.638, 10.516], [2.081, 8.043, 5.683], [0.166, 2.857, 7.281], [4.703, 9.292, 6.274], [3.026, 4.094, 9.929], [6.062, 10.117, 6.785], [10.09, 9.16, 5.374], [5.073, 1.757, 12.495], [6.029, 2.026, 8.901], [4.586, 2.329, 15.7], [9.2, 10.286, 6.15], [0.944, 9.468, 9.6], [1.477, 3.761, 9.497], [10.47, 9.615, 10.873], [9.614, 5.577, 7.812], [10.107, 0.631, 11.332], [4.066, 1.313, 11.373], [9.677, 2.522, 9.663], [6.267, 6.156, 8.34], [4.734, 5.886, 13.008], [4.55, 5.86, 6.431], [0.862, 8.958, 12.062], [10.116, 6.56, 5.444], [7.469, 5.895, 6.124], [5.995, 3.833, 6.901], [8.076, 2.392, 7.359], [6.274, 0.591, 9.577], [3.343, 8.039, 11.82], [9.087, 5.544, 6.235], [8.925, 1.674, 10.894], [3.85, 4.76, 8.602], [9.125, 8.839, 10.644], [1.184, 7.693, 18.291], [4.954, 6.842, 10.467], [1.7, 7.84, 14.849], [6.465, 2.39, 7.383], [8.512, 2.794, 11.918], [0.362, 6.436, 9.97], [8.169, 7.864, 11.55], [6.621, 4.562, 19.466], [8.279, 0.612, 19.007], [4.887, 0.539, 21.176], [8.379, 1.8, 22.755], [9.88, 0.033, 16.054], [1.489, 5.95, 19.112], [3.083, 3.364, 17.895], [6.625, 2.952, 23.184], [4.152, 0.98, 15.017], [6.434, 8.598, 17.558], [10.125, 4.386, 21.653], [1.459, 2.156, 17.497], [4.886, 5.788, 21.171], [10.132, 0.51, 23.129], [1.375, 0.544, 21.172], [4.881, 7.048, 22.752], [3.288, 3.336, 15.756], [4.768, 2.022, 17.364], [10.134, 8.201, 23.182], [8.382, 8.516, 21.369], [4.883, 8.515, 21.364], [6.536, 9.902, 19.532], [4.786, 9.818, 17.588], [4.879, 1.801, 22.755], [6.58, 1.914, 19.189], [4.986, 5.995, 19.036], [0.268, 8.145, 15.53], [6.588, 3.272, 17.69], [1.644, 10.013, 17.42], [1.376, 1.801, 22.754], [2.317, 9.265, 14.073], [1.376, 3.268, 21.362], [1.378, 7.052, 22.749], [3.097, 9.881, 19.549], [1.426, 4.689, 17.51], [10.252, 3.391, 17.582], [6.635, 0.51, 23.127], [4.878, 3.262, 21.36], [3.128, 5.759, 23.114], [10.131, 9.638, 21.656], [8.374, 5.794, 21.172], [3.127, 4.382, 21.65], [8.376, 3.267, 21.364], [1.37, 5.792, 21.169], [8.274, 9.546, 17.76], [3.109, 4.617, 19.521], [6.709, 8.505, 15.656], [10.216, 8.856, 17.45], [3.264, 7.077, 19.364], [3.129, 8.198, 23.18], [3.156, 1.904, 19.322], [4.854, 0.688, 19.081], [10.18, 4.815, 19.465], [6.629, 5.759, 23.128], [6.746, 7.082, 18.998], [6.629, 8.2, 23.186], [3.127, 8.494, 17.894], [6.634, 9.634, 21.658], [8.387, 0.543, 21.174], [1.388, 0.739, 19.025], [8.35, 5.814, 18.994], [6.627, 4.385, 21.655], [9.948, 1.949, 18.952], [10.126, 2.952, 23.182], [3.129, 0.509, 23.123], [8.38, 7.048, 22.756], [3.128, 2.95, 23.18], [4.822, 7.246, 17.426], [10.204, 9.926, 19.408], [1.381, 8.518, 21.358], [10.125, 5.76, 23.124], [3.132, 9.634, 21.655], [5.848, 10.2, 13.93], [0.55, 6.888, 12.27], [6.438, 3.63, 12.892], [4.878, 4.568, 17.592], [4.483, 8.666, 9.99], [4.094, 5.765, 15.333], [8.346, 4.342, 17.528], [5.955, 3.183, 15.463], [1.656, 0.987, 15.351], [8.702, 8.73, 14.404], [1.762, 6.689, 13.761], [9.224, 7.107, 17.858], [2.782, 7.678, 16.029], [9.122, 4.92, 10.713], [7.908, 1.633, 17.112]]}, "run_times": ["melt and quench of 2 cells with the learned potential PET-MAD, 64 runs (159 atoms): 2,457 to 6,247 s each on 4 vCPUs (AMD EPYC, Intel Xeon).", "r²SCAN relaxation, 128 runs (159 atoms): 148 to 805 s each on 16 vCPUs (AMD EPYC, Intel Xeon).", "HSE06 single point, 4 runs (159 atoms): 485 to 818 s each on 16 vCPUs (AMD EPYC, Intel Xeon)."]}